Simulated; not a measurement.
{"title": "HF splitting its H–F bond over ZnF and O, with a second HF as the proton's relay, on fluorinated wurtzite ZnO(10-10), with 11.9 F per nm², at site 2", "sort": "a cation's further halogenation", "process": "chemical etching, by neutral molecules or atoms in a vacuum, with no ions, light or solvent", "equation": "*ZnF + *O + HF(g) + HF(g) → *ZnF–F + *O–H + HF(g), where F145 is shared with Zn132 and Zn109", "notation": "A star marks an atom that is bound to the rest of the solid, a dot a dangling bond, and (g) one molecule or atom in the gas. A cation is written with every halogen that touches it, shared ones included, and without its other anions, so that isn't its valence.", "surface": "fluorinated wurtzite ZnO(10-10), with 11.9 F per nm².", "molecules": ["HF, hydrogen fluoride"], "series": [{"series": "A molecule parts over two of the surface's atoms (the etchant: HF; the surface: fluorinated wurtzite ZnO(10-10), with 11.9 F per nm²; the site: 2; the cation's halogens: F; the atoms to which its halves are drawn: Zn and O)", "what_changes": "the proton's relay", "here": "HF"}, {"series": "A molecule parts over two of the surface's atoms (the etchant: HF; the proton's relay: HF; the cation's halogens: F; the atoms to which its halves are drawn: a cation and O)", "what_changes": "the surface and its site", "here": "fluorinated wurtzite ZnO(10-10), with 11.9 F per nm²; site 2, Zn and O"}], "method": {"slab": "The slab was cut from the bulk crystal, with 4 bilayers, of which the lowest 2 are held. Some of the top layer's O were each exchanged for two F, at places that were sought with the learned potential PET-MAD and ranked in r²SCAN+rVV10. That layer is an oxyfluoride, with about a quarter of the F below the surface. Its back has the same ending, which is held too. For this record DFT relaxed all but the 72 held atoms of the slab's 144 (Zn₆₄O₄₈F₃₂), in a periodic cell of 12.90 by 10.39 Å at 90° (1.34 nm²) that is 27.5 Å high. The cell's sides and the held atoms' places were set beforehand, with our DFT code, another plane-wave PAW code.", "dft": "Plane-wave PAW DFT in VASP 6.6.1, with a cutoff of 500 eV, the Γ point alone, Gaussian smearing of 0.01 eV and a dipole correction. Each gas is one molecule in a box, at the same cutoff. The PAW datasets are VASP's F_GW_new, H_GW, O_GW_new and Zn_GW, whose projectors are applied in real space on slabs. Structures were converged on r²SCAN+rVV10's own forces, to 0.03 eV/Å unless a doubt says otherwise, by our optimiser, in which a learned potential only chooses the next point. Each energy is then a single point from a fresh start, with its total moment held at a whole number. Where a closed shell on a slab had orbitals that polarise easily, or a narrow gap, a start with opposed moments was tried too, and a triplet if that won, if the gap was narrow or, in r²SCAN+rVV10, if one atom had filled and empty levels close together. A molecule with a small gap was tried at other total moments. Other methods began from r²SCAN+rVV10's moments, and on a slab kept an open shell's total. The lowest state is given, and that search can miss a lower one. The values in HSE06-D3(BJ), rev-vdW-DF2 and RPBE are such single points on r²SCAN+rVV10's structures, and not those methods' own minima or saddles. RPBE has no dispersion term, so can put a state that dispersion binds, as it does a large adsorbed molecule, far too high. Short launches in RPBE start each run, seed its spins, and print the charges of r²SCAN+rVV10's orbitals, which they then hold still. Their energies and forces, of which VASP can warn, aren't used. HSE06's exact exchange is on VASP's coarser grid (PRECFOCK = Fast), which by an estimate puts about 1% of such cases off by 0.02 to 0.05 eV, or over 10% of a small value.", "search": "Paths were searched with the potential PET-MAD (PET-MAD-S 1.6, learned from r²SCAN without spin), with D3(BJ) added. From 3 choices of reacting atoms it relaxed 179 poses with the bonds half made, tried to climb from 26 of them to saddles, and drove the bonds from 16 other starts, and found 28 paths, repeats included. 5 of the lowest paths were then tried in DFT. The record gives one that runs downhill from the gas if there is one, and otherwise the lowest, preferring those without side reactions. Each saddle has a negative curvature in DFT, and was followed down on both sides. A lower path, or another reaction altogether, may exist. Any barrier between the gas and the path's start wasn't searched for in DFT. Beside those counts, a second search from 40 new starts, with another learned potential, offered DFT two further paths. The lowest product was also sought by a second search, from new starts.", "zero_point_terms": "They are harmonic, from the vibrations of 11 atoms at and around the reacting bonds, with all the others held. DFT's are from central differences of 0.03 Å, which soften the turning of an X–H, so that a free H₂'s or HF's reads up to about 200i cm⁻¹. "}, "known_errors": ["This sort of step hasn't been checked against measurements. Where 17 saddles from the same search were set against experiments, mostly for small molecules on silicon and metals, r²SCAN+rVV10's energy from the gas was off by 0.38 eV on average (70% of their mean size), and too low in 16. These checks, and any counts of repeated searches, are from calculations in our DFT code, another code. The quickest 26 of 28 steps that were searched afresh in both codes had the same sort of outcome, though in one a search found only a part of the path. Their r²SCAN+rVV10 barriers and other energies differed by a mean 0.018 eV (under 2%), and by at most 0.05 eV but for two reaction energies (0.13 and 0.28 eV), whose searches probably found different products. The other 2 weren't compared.", "In a random 44 steps with a whole barrier, a harder search from another seed moved that by a mean 0.04 eV (3%), and lowered no highest saddle by over 0.05 eV, but in two it found only a barrier 0.3 or 0.5 eV (5 or 48%) higher. Of eight with a partial or stray path, it lowered one by 1.05 eV (75% of those barriers' mean). Of 11 with no barrier, it gave a saddle in one. ", "Energies are electronic ones, extrapolated to no smearing, with no zero-point, thermal or entropy terms and no spin–orbit coupling. They hold for this slab and coverage, and the slab's size wasn't varied for this case."], "doubts": ["Some of these results are doubtful; see the notes after them."], "reacting_bonds": {"mechanism_searched": "The molecule's F goes to Zn. Its H goes to O. The proton goes by way of a second HF, which takes it and gives up one of its own.", "site_and_mechanism": "over two bonded atoms", "bonds_to_form": ["Zn113–F145", "F147–H146", "O127–H148"], "bonds_to_break": ["F145–H146", "F147–H148"], "bonds_free_to_break_or_stay": ["Zn113–O127"]}, "outcome": "One saddle was found on the path. The step's largest rise is from the path's end to the products apart.", "values": [{"quantity": "barrier, for a later part of the step", "definition": "The energy of the saddle less that of the path's start.", "eV": {"r²SCAN+rVV10": 0.01, "HSE06-D3(BJ)": 0.04, "rev-vdW-DF2": 0.02, "RPBE": 0.07}}, {"quantity": "saddle's energy from the gas, for a later part of the step", "definition": "The energy of the saddle less that of the reactants apart. It's negative where the saddle lies below the gas's level.", "eV": {"r²SCAN+rVV10": -1.79, "HSE06-D3(BJ)": -1.45, "rev-vdW-DF2": -1.41, "RPBE": -0.59}}, {"quantity": "reverse barrier, for a part of the step", "definition": "The energy of the saddle less that of the path's end.", "eV": {"r²SCAN+rVV10": 0.06, "HSE06-D3(BJ)": -0.05, "rev-vdW-DF2": -0.06, "RPBE": -0.15}}, {"quantity": "largest rise", "definition": "Each method's own largest rise from one state to a later one, between the reactants and the products, among the states that it calculated. In r²SCAN+rVV10 it's from the path's end to the products apart.", "eV": {"r²SCAN+rVV10": 0.73, "HSE06-D3(BJ)": 0.65, "rev-vdW-DF2": 0.69, "RPBE": 0.48}}, {"quantity": "adsorption energy", "definition": "The energy of the adsorbed complex less that of the reactants apart. It's negative where the gas binds, before it reacts. Only places near the reacting sites were searched.", "eV": {"r²SCAN+rVV10": -1.29, "HSE06-D3(BJ)": -1.04, "rev-vdW-DF2": -1.01, "RPBE": -0.26}}, {"quantity": "reaction energy", "definition": "The energy of the products apart less that of the reactants apart. It's negative where the step releases energy. The surface after was relaxed from this path's end, and may not be in its lowest form.", "eV": {"r²SCAN+rVV10": -1.13, "HSE06-D3(BJ)": -0.84, "rev-vdW-DF2": -0.74, "RPBE": -0.19}}, {"quantity": "reaction energy before anything leaves", "definition": "The energy of the path's end less that of the reactants apart.", "eV": {"r²SCAN+rVV10": -1.86, "HSE06-D3(BJ)": -1.41, "rev-vdW-DF2": -1.36, "RPBE": -0.45}}, {"quantity": "desorption energy of what leaves", "definition": "The energy of the products apart less that of the path's end. It includes the surface's relaxation afterwards, and no barrier to it was searched for.", "eV": {"r²SCAN+rVV10": 0.73, "HSE06-D3(BJ)": 0.57, "rev-vdW-DF2": 0.62, "RPBE": 0.26}}], "notes": ["A separate search over sites and conformers found no product of this equation alone that lies more than 0.05 eV below this path's.", "In the potential, 1 of the 28 paths that were found reached the product with no saddle.", "No rate is given, since the barrier or the vibrations that were calculated don't support one."], "states": {"about": "All of these are r²SCAN+rVV10's, unless a key names another method. An atom's number is its place in the cell, and a bonded neighbour is any atom within about 1.3 times the sum of the covalent radii, which at a saddle can be a mere contact. Energies count from the surface before the step, with any arriving gas far away. An imaginary wavenumber is from DFT's curvature along a direction that the optimiser's model gave, so its size is roughly a lower limit. Stiff vibrations are the harmonic ones above 1300 cm⁻¹, of the atoms around the reacting bonds alone. A slab's gap and edges are those of the whole thin slab at its k-points, surface states and underside included, so they aren't the material's own. Where a molecule has no bound empty level, its LUMO is a state of its box. The dipole is the whole cell's, and is positive where its positive end is on top. Bader's charges are from VASP's smooth valence density, in basins that critic2 found, and in tests lay up to 0.23 e from those of our DFT code (about 6% of Si's, and 10% of H's). ", "in_order": [{"state": "the surface before the step", "is": "a minimum", "lengths_Å": {"Zn113–O127": 1.88}, "bonded_neighbours_Å": {"Zn113": "O127 1.88, O117 1.93, O100 1.99, F121 2.05", "O127": "Zn111 1.84, Zn113 1.88, Zn136 1.91"}, "bader_charges_e": {"Zn113": 1.28, "O127": -1.21}, "gap_eV": {"r²SCAN+rVV10": 1.75, "HSE06-D3(BJ)": 3.03}, "band_edges_from_the_vacuum_eV": {"r²SCAN+rVV10": {"highest_filled": -7.96, "lowest_empty": -6.21}, "HSE06-D3(BJ)": {"highest_filled": -8.91, "lowest_empty": -5.89}}, "dipole_e_Å": -0.07}, {"state": "the first arriving gas", "is": "a molecule of HF", "lengths_Å": {"F145–H146": 0.92}, "stiff_vibrations_per_cm": [4055], "bonded_neighbours_Å": {"F145": "H146 0.92", "H146": "F145 0.92"}, "bader_charges_e": {"F145": -0.77, "H146": 0.77}, "homo_lumo_gap_eV": {"r²SCAN+rVV10": 9.72, "HSE06-D3(BJ)": 10.73}}, {"state": "the second arriving gas", "is": "a molecule of HF", "lengths_Å": {"F147–H148": 0.92}, "stiff_vibrations_per_cm": [4055], "bonded_neighbours_Å": {"F147": "H148 0.92", "H148": "F147 0.92"}, "bader_charges_e": {"F147": -0.77, "H148": 0.77}, "homo_lumo_gap_eV": {"r²SCAN+rVV10": 9.72, "HSE06-D3(BJ)": 10.73}}, {"state": "the adsorbed complex", "is": "a minimum off the path, the lowest that was found with the gas whole, which may lie at another site", "energy_eV": -1.29, "lengths_Å": {"F147–H146": 1.39, "F145–H146": 0.99, "F147–H148": 0.99, "F145–Zn132": 2.12, "H148–F143": 1.41}, "stiff_vibrations_per_cm": [2596, 2950], "bonded_neighbours_Å": {"Zn132": "F140 1.94, F144 1.95, F145 2.12, F122 2.16, F108 2.29, O117 2.07", "F143": "Zn131 2.04, Zn136 2.06", "F145": "H146 0.99, Zn132 2.12", "H146": "F145 0.99", "F147": "H148 0.99", "H148": "F147 0.99"}, "bader_charges_e": {"Zn132": 1.47, "F143": -0.76, "F145": -0.79, "H146": 0.77, "F147": -0.77, "H148": 0.77, "sum over the atoms from the gas": -0.02}, "gap_eV": {"r²SCAN+rVV10": 1.75, "HSE06-D3(BJ)": 3.03}, "dipole_e_Å": -0.02, "other_bonds_since_the_reactants": "Zn132–F145 formed"}, {"state": "the path's start", "is": "a minimum", "energy_eV": -1.81, "lengths_Å": {"Zn113–F145": 2.62, "F147–H146": 1.33, "O127–H148": 1.0, "F145–H146": 1.02, "F147–H148": 1.58, "Zn113–O127": 2.01}, "stiff_vibrations_per_cm": [2382, 3150], "bonded_neighbours_Å": {"Zn113": "O117 1.88, O100 1.99, O127 2.01, F121 2.02", "O127": "H148 1.00, Zn111 1.93, Zn113 2.01, Zn136 2.09", "F145": "H146 1.02, Zn132 2.18", "H146": "F145 1.02", "F147": "Zn133 1.99", "H148": "O127 1.00"}, "bader_charges_e": {"Zn113": 1.31, "O127": -1.28, "F145": -0.8, "H146": 0.77, "F147": -0.77, "H148": 0.68, "sum over the atoms from the gas": -0.11}, "gap_eV": {"r²SCAN+rVV10": 1.68, "HSE06-D3(BJ)": 2.95}, "dipole_e_Å": -0.12, "other_bonds_since_the_reactants": "Zn132–F145 and Zn133–F147 formed, and F108–Zn132 and O117–Zn133 parted"}, {"state": "the saddle", "is": "a saddle", "energy_eV": -1.79, "lengths_Å": {"Zn113–F145": 2.64, "F147–H146": 1.31, "O127–H148": 1.0, "F145–H146": 1.02, "F147–H148": 1.55, "Zn113–O127": 2.01}, "angles_deg": {"H146–F145–Zn113": 85, "O127–Zn113–F145": 88, "F145–H146–F147": 164, "H148–F147–H146": 93, "F147–H148–O127": 157, "Zn113–O127–H148": 98}, "stiff_vibrations_per_cm": [2266, 3059], "bonded_neighbours_Å": {"Zn113": "O117 1.89, O100 1.99, O127 2.01, F121 2.02", "O127": "H148 1.00, Zn111 1.92, Zn113 2.01, Zn136 2.08", "F145": "H146 1.02, Zn132 2.15", "H146": "F145 1.02", "F147": "Zn133 2.01", "H148": "O127 1.00"}, "bader_charges_e": {"Zn113": 1.31, "O127": -1.3, "F145": -0.8, "H146": 0.77, "F147": -0.76, "H148": 0.7}, "gap_eV": {"r²SCAN+rVV10": 1.71, "HSE06-D3(BJ)": 2.98}, "dipole_e_Å": -0.17, "other_bonds_since_the_reactants": "Zn132–F145 and Zn133–F147 formed, and O117–Zn133 parted"}, {"state": "the path's end", "is": "a minimum", "energy_eV": -1.86, "lengths_Å": {"Zn113–F145": 2.15, "F147–H146": 1.01, "O127–H148": 0.98, "F145–H146": 1.35, "F147–H148": 1.94, "Zn113–O127": 2.02}, "stiff_vibrations_per_cm": [2455, 3603], "bonded_neighbours_Å": {"Zn113": "O117 1.97, O127 2.02, O100 2.05, F121 2.07, F145 2.15", "O127": "H148 0.98, Zn111 1.91, Zn113 2.02", "F145": "Zn132 2.04, Zn113 2.15", "H146": "F147 1.01", "F147": "H146 1.01, Zn133 2.26", "H148": "O127 0.98"}, "bader_charges_e": {"Zn113": 1.35, "O127": -1.27, "F145": -0.76, "H146": 0.77, "F147": -0.8, "H148": 0.68}, "gap_eV": {"r²SCAN+rVV10": 1.73, "HSE06-D3(BJ)": 3.01}, "dipole_e_Å": -0.11, "other_bonds_since_the_reactants": "O125–Zn136, Zn132–F145 and Zn133–F147 formed, and O127–Zn136 parted"}, {"state": "the surface after the step", "is": "a minimum", "lengths_Å": {"Zn113–F145": 2.04, "O127–H148": 0.97, "Zn113–O127": 1.99}, "stiff_vibrations_per_cm": [3755], "bonded_neighbours_Å": {"Zn113": "O127 1.99, O117 2.00, O100 2.01, F145 2.04, F121 2.24", "O127": "H148 0.97, Zn111 1.90, Zn113 1.99", "F145": "Zn132 1.98, Zn113 2.04, Zn109 2.12", "H148": "O127 0.97"}, "bader_charges_e": {"Zn113": 1.35, "O127": -1.28, "F145": -0.75, "H148": 0.67}, "gap_eV": {"r²SCAN+rVV10": 1.69, "HSE06-D3(BJ)": 2.96}, "band_edges_from_the_vacuum_eV": {"r²SCAN+rVV10": {"highest_filled": -7.69, "lowest_empty": -6.0}, "HSE06-D3(BJ)": {"highest_filled": -8.6, "lowest_empty": -5.64}}, "dipole_e_Å": 0.09, "other_bonds_since_the_reactants": "Zn109–F145, O125–Zn136 and Zn132–F145 formed, and O127–Zn136 parted"}, {"state": "the leaving gas", "is": "a molecule of HF", "lengths_Å": {"F147–H146": 0.92}, "stiff_vibrations_per_cm": [4060], "bonded_neighbours_Å": {"H146": "F147 0.92", "F147": "H146 0.92"}, "bader_charges_e": {"H146": 0.77, "F147": -0.77}, "homo_lumo_gap_eV": {"r²SCAN+rVV10": 9.72, "HSE06-D3(BJ)": 10.73}}]}, "structures": {"about": "Positions in Å of the reacting groups and the atoms that hold them, with the vacuum along +z. The minima and saddles are r²SCAN+rVV10's. The slab is periodic in its plane, so two bonded atoms may be printed a cell apart.", "the path's start": "O100 12.89 -0.68 14.38; Zn111 9.82 -0.16 16.06; Zn113 12.95 0.07 16.22; O117 13.18 1.94 16.23; F121 14.61 -0.98 16.69; O127 11.34 -0.77 17.08; Zn132 14.30 2.46 17.73; Zn133 11.25 3.02 18.22; Zn136 11.55 -2.79 17.60; F145 13.70 0.60 18.68; H146 12.73 0.83 18.88; F147 11.43 1.11 18.77; H148 11.27 -0.21 17.91", "the saddle": "O100 12.90 -0.66 14.38; Zn111 9.83 -0.17 16.06; Zn113 12.95 0.09 16.22; O117 13.05 1.98 16.30; F121 14.61 -0.98 16.65; O127 11.34 -0.76 17.09; Zn132 14.40 2.45 17.67; Zn133 11.42 2.91 18.09; Zn136 11.57 -2.76 17.60; F145 13.86 0.60 18.64; H146 12.89 0.80 18.88; F147 11.60 1.05 18.81; H148 11.32 -0.19 17.92", "the path's end": "O100 12.88 -0.59 14.45; Zn111 9.89 -0.28 16.08; Zn113 12.94 0.12 16.37; O117 12.77 2.09 16.33; F121 14.62 -1.07 16.52; O127 11.36 -0.91 17.10; Zn132 14.49 2.40 17.62; Zn133 11.62 3.00 17.82; Zn136 11.56 -3.33 17.64; F145 13.85 0.57 18.27; H146 12.66 0.86 18.85; F147 11.68 1.07 18.98; H148 11.26 -0.56 18.01"}, "notes_on_the_results": {"doubts": ["At the path's start F147–H148 parted already. No saddle was located for that, and one may lie higher.", "One of the potential's lowest adsorbed complexes reacted as DFT relaxed it, by this step or another, so there may be a way with no barrier.", "At the saddle none of the step's own bonds is clearly forming or breaking: each is either well beyond a bond's length or little changed by the unstable mode, in which F108 moves most. So it's either a very loose saddle or that of another motion on the way, such as a group's turning. Values that rest on it are this path's, and a better path may lie lower."]}, "run_times": ["search for the step's paths with the learned potential PET-MAD and D3(BJ) (148 atoms): 4,546 s on 16 vCPUs (AMD EPYC).", "starts for a second search with the learned potential PET-MAD and D3(BJ) (148 atoms): 468 s on 8 vCPUs (AMD EPYC).", "searches for saddles and their ends with a learned potential, and not DFT (148 atoms): 131 s on one shared H100.", "single points on a second search's paths with the learned potential PET-MAD and D3(BJ) (148 atoms): 240 s on 4 vCPUs (AMD EPYC).", "r²SCAN+rVV10 relaxation in VASP, with the learned potential PET-MAD choosing the steps, 14 runs (144 to 148 atoms): 884 to 11,576 s each on 32 vCPUs (AMD EPYC, Intel Xeon).", "r²SCAN+rVV10 single point in VASP, after a rough start in RPBE, 14 runs (144 to 148 atoms): 647 to 1,329 s each on 32 vCPUs (AMD EPYC, Intel Xeon).", "r²SCAN+rVV10 relaxation of a molecule in VASP, with the learned potential PET-MAD choosing the steps, 2 runs (2 atoms): 59 to 112 s each on 8 vCPUs (AMD EPYC).", "r²SCAN+rVV10 single point of a molecule in VASP, after a rough start in RPBE, 2 runs (2 atoms): 94 to 97 s each on 8 vCPUs (AMD EPYC).", "r²SCAN+rVV10 search for saddles and their ends in VASP, with the learned potential PET-MAD choosing the steps (148 atoms): 41,564 s on 32 vCPUs (Intel Xeon).", "search for the lowest product with the learned potential PET-MAD and D3(BJ), 2 runs (146 to 148 atoms): 303 to 431 s each on 16 vCPUs (AMD EPYC).", "first guesses at the step's saddles with the learned potential PET-MAD and D3(BJ) (146 atoms): 509 s on 16 vCPUs (AMD EPYC).", "relaxations with a learned potential, and not DFT (146 atoms): 45 s on one shared H100.", "checks of the proposed structures with the learned potential PET-MAD and D3(BJ) (146 atoms): 20 s on 8 vCPUs (Intel Xeon).", "rev-vdW-DF2 single point of a molecule in VASP, after a rough start in RPBE, 2 runs (2 atoms): 34 to 49 s each on 8 vCPUs (AMD EPYC, Intel Xeon).", "RPBE single point of a molecule in VASP, after a rough start in RPBE, 2 runs (2 atoms): 20 to 25 s each on 8 vCPUs (AMD EPYC, Intel Xeon).", "HSE06-D3(BJ) single point of a molecule in VASP, after a rough start in RPBE, 2 runs (2 atoms): 30 to 48 s each on 8 vCPUs (AMD EPYC).", "rev-vdW-DF2 single point in VASP, after a rough start in RPBE, 6 runs (144 to 148 atoms): 693 to 2,000 s each on 16 vCPUs (AMD EPYC, Intel Xeon).", "RPBE single point in VASP, after a rough start in RPBE, 6 runs (144 to 148 atoms): 519 to 1,442 s each on 16 vCPUs (AMD EPYC, Intel Xeon).", "HSE06-D3(BJ) single point in VASP, after a rough start in RPBE, 6 runs (144 to 148 atoms): 1,477 to 2,421 s each on 32 vCPUs (AMD EPYC, Intel Xeon).", "r²SCAN+rVV10 force constants by finite differences in VASP, 6 runs (144 to 148 atoms): 7,772 to 28,348 s each on 32 vCPUs (AMD EPYC, Intel Xeon).", "r²SCAN+rVV10 force constants by finite differences in VASP, 2 runs (2 atoms): 263 to 300 s each on 8 vCPUs (AMD EPYC)."]}